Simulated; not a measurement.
{"formula": "CdSnAs2", "space_group": "I-42d", "property": "the band gap in LAK, TASK, mTASK or HLE17, semilocal stand-ins for a hybrid", "method": {"name": "a meta-GGA made for gaps, starting from the crystal as relaxed in r²SCAN+rVV10", "program": "VASP 6.6.1", "settings": {"functional": "HLE17"}, "run_in": "HLE17", "in_general": "Each meta-GGA is self-consistent on the ground state's structure and magnetic order, without spin–orbit coupling. In our tests against measured gaps, mean errors for s–p semiconductors and wide-gap insulators were: TASK +0.1 and −0.5 eV, mTASK +0.4 and +0.5, LAK −0.2 and −2.4, HLE17 −0.3 and −1.7, and r²SCAN −0.6 and −2.5. All were low for oxides with empty d shells, and TASK averaged −0.7 in oxides and fluorides. VASP gives the levels, and our own scripts find the band edges. Any check in GPAW calls Libxc through a wrapper of our own for LAK and HLE17, and makes some of its PAW files afresh.", "caveats": ["HLE17's authors scaled its exchange and correlation empirically, partly to match semiconductors' measured band gaps, and this crystal may have been among those used."]}, "values": {"band_gap_in_HLE17_in_eV": 0, "excess_of_the_least_direct_gap_over_the_band_gap_in_HLE17_in_eV": null}, "structure": {"cell": {"a": 6.115, "c": 11.967}, "sites": [["Cd", "4a", 0, 0, 0], ["Sn", "4b", 0, 0, 0.5], ["As", "8d", 0.2541, 0.25, 0.125]], "relaxed_in": "r²SCAN+rVV10", "starting_structure": "a calculated one from the Materials Project"}, "notes_on_the_results": {"notes": ["Band gap in HLE17, by VASP, on the structure that r²SCAN+rVV10 gave: none, or under 0.05 eV, as the valence and conduction bands touch or nearly do. The valence bands' top is at a point near k = (0.03, 0, 0), and the conduction bands' bottom at Γ. The bands cross or nearly do, for instance at a point near k = (0.02, 0.01, 0). Here k is in the reciprocal axes of the conventional cell.", "Band gap in r²SCAN+rVV10 itself, by our DFT code in the ground state: none, or under 0.05 eV, as the valence and conduction bands touch or nearly do. The valence bands' top is at a point near k = (0.03, 0, 0), and the conduction bands' bottom at Γ. The bands cross or nearly do, for instance at a point near k = (0.01, 0, 0)."]}, "run_times": {"this_calculation": ["VASP, HLE17 ground state and band-edge search (8 atoms, 5×5×5 k-mesh): 7.2 min on 16 vCPUs (AMD EPYC)."]}}